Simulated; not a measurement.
{"formula": "SrCaZn2", "space_group": "Pmc2_1", "property": "electric field gradients and quadrupole couplings", "method": {"name": "r²SCAN", "program": "dft", "known_error": "In our tests on 74 crystals, 83 quadrupole couplings of various elements lay typically 10% from the measured ones, and within 25% four times in five, though small ones can be far off."}, "notes": ["The gradients are for atoms at rest. Vzz is the tensor's principal value of largest size. A coupling is the size of eQVzz/h, for the isotope's tabulated quadrupole moment Q (Stone, IAEA, INDC(NDS)-0833, 2021). A site's number counts its element's sites in the structure's order."], "caution": "Some of these results are doubtful; see the notes after them.", "structure": {"cell": {"a": 4.431, "b": 6.145, "c": 8.518}, "sites": [["Sr", "2a", 0, 0.137, 0], ["Ca", "2b", 0.5, 0.3647, 0.3582], ["Zn", "2a", 0, 0.3592, 0.6488], ["Zn", "2b", 0.5, 0.1681, 0.7001]], "relaxed_in": "r²SCAN", "starting_structure": "a calculated one from the Materials Project"}, "values": {"sites": {"Sr": {"Vzz_1e21_V_per_m2": -4.24, "asymmetry": 0.71, "isotope": "87Sr", "quadrupole_coupling_size_MHz": 31.3, "highest_NQR_line_MHz": 4.99}, "Ca": {"Vzz_1e21_V_per_m2": 2.12, "asymmetry": 0.82, "isotope": "43Ca", "quadrupole_coupling_size_MHz": 2.09, "highest_NQR_line_MHz": 0.416}, "Zn1": {"Vzz_1e21_V_per_m2": -3.7, "asymmetry": 0.36, "Vzz_axis": "along a", "isotope": "67Zn", "quadrupole_coupling_size_MHz": 10.9, "highest_NQR_line_MHz": 3.2}, "Zn2": {"Vzz_1e21_V_per_m2": -2.98, "asymmetry": 0.69, "Vzz_axis": "along a", "isotope": "67Zn", "quadrupole_coupling_size_MHz": 8.79, "highest_NQR_line_MHz": 2.45}}}, "ground_state": {"method": "r²SCAN", "program": "dft", "energy_above_hull_meV_per_atom": 20, "magnetic_order": "none"}, "notes_on_the_results": {"notes": ["At Zn1, a coarser mesh of k-points changes the gradient by 13%.", "At Zn2, a coarser mesh of k-points changes the gradient by 16%.", "At Sr and Ca, a coarser mesh of k-points may change the gradient by up to a quarter, or by 0.04 × 10²¹ V/m² where it is small.", "Where the asymmetry is near 1, Vzz's sign and axis say little.", "The remaining notes are on the crystal's structure and ground state.", "Learned potentials relaxed some other structures of this formula and put them higher, and DFT didn't calculate them, so one may still be lower."]}, "run_times": {"this_property": ["r²SCAN single point with electric field gradients, 2 runs (8 atoms): 19 s (784 k-points) and 32 s (1,760 k-points) on 16 vCPUs (AMD EPYC)."]}}